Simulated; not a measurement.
{"formula": "Pd12Au3Ge", "space_group": "P4/mmm", "property": "electric field gradients and quadrupole couplings", "method": {"name": "r²SCAN", "program": "our DFT code", "known_error": "These runs use our DFT code's usual PAW data, as the ground state did."}, "notes": ["The gradients are for atoms at rest. Vzz is the tensor's principal value of largest size. A coupling is the size of eQVzz/h, for the isotope's tabulated quadrupole moment Q (Stone, IAEA, INDC(NDS)-0833, 2021). A site's number counts its element's sites in the structure's order.", "Spin–orbit coupling is left out, which can move the gradients at and beside Au. In our tests it moved some heavy elements' by next to nothing, and Bi's in Bi₂Se₃ by over half.", "The gradients are those of the magnetic state, whose order, uneven filling of the orbitals or slight distortion can give a site a gradient or an asymmetry that the structure's symmetry forbids. Where it makes a site's atoms differ, the largest is given. An NQR line leaves out the hyperfine field of that order, which would split it."], "caution": "Some of these results are doubtful; see the notes after them.", "values": {"sites": {"Pd1": {"Vzz_1e21_V_per_m2": 3.15, "asymmetry": 0.0, "isotope": "105Pd", "quadrupole_coupling_size_MHz": 50.3, "highest_NQR_line_MHz": 15.1}, "Pd2": {"Vzz_1e21_V_per_m2": -4.44, "asymmetry": 0.0, "isotope": "105Pd", "quadrupole_coupling_size_MHz": 70.9, "highest_NQR_line_MHz": 21.3}, "Pd3": {"Vzz_1e21_V_per_m2": 3.45, "asymmetry": 0.0, "isotope": "105Pd", "quadrupole_coupling_size_MHz": 55.0, "highest_NQR_line_MHz": 16.5}, "Pd4": {"Vzz_1e21_V_per_m2": 2.94, "asymmetry": 0.13, "isotope": "105Pd", "quadrupole_coupling_size_MHz": 46.8, "highest_NQR_line_MHz": 14.0}, "Pd5": {"Vzz_1e21_V_per_m2": -3.35, "asymmetry": 0.88, "isotope": "105Pd", "quadrupole_coupling_size_MHz": 53.5, "highest_NQR_line_MHz": 14.4}, "Au1": {"Vzz_1e21_V_per_m2": -0.8, "asymmetry": 0.0, "Vzz_axis": "along c", "isotope": "197Au", "quadrupole_coupling_size_MHz": 10.6, "highest_NQR_line_MHz": 5.32}, "Au2": {"Vzz_1e21_V_per_m2": 1.58, "asymmetry": 0.0, "Vzz_axis": "along c", "isotope": "197Au", "quadrupole_coupling_size_MHz": 20.8, "highest_NQR_line_MHz": 10.4}, "Ge": {"Vzz_1e21_V_per_m2": -2.61, "asymmetry": 0.0, "isotope": "73Ge", "quadrupole_coupling_size_MHz": 12.4, "highest_NQR_line_MHz": 2.06}}}, "structure": {"cell": {"a": 3.992, "c": 15.402}, "sites": [["Pd", "1a", 0, 0, 0], ["Pd", "1b", 0, 0, 0.5], ["Pd", "2g", 0, 0, 0.2543], ["Pd", "4i", 0, 0.5, 0.1272], ["Pd", "4i", 0, 0.5, 0.3832], ["Au", "1c", 0.5, 0.5, 0], ["Au", "2h", 0.5, 0.5, 0.2545], ["Ge", "1d", 0.5, 0.5, 0.5]], "relaxed_in": "r²SCAN", "starting_structure": "a calculated one from the Alexandria database"}, "ground_state": {"method": "r²SCAN", "program": "our DFT code", "energy_above_hull_meV_per_atom": 27, "magnetic_order": "ferromagnetic", "kind_of_order_is_decided_in_this_method": false}, "notes_on_the_results": {"notes": ["At Au1, a coarser mesh of k-points changes the gradient by 6%.", "At Au2, a coarser mesh of k-points changes the gradient by 17%.", "By Löwdin's projections in our DFT code, Au1's d orbitals hold 9.71 electrons, and dxy + dx²−y² − (dxz + dyz)/2 − dz² is 0.00, with z along the axis of Vzz; Au2's d orbitals hold 9.70 electrons, and dxy + dx²−y² − (dxz + dyz)/2 − dz² is 0.00, with z along the axis of Vzz. These counts move charge from anions to cations, so they compare only between sites with like neighbours, and to about 0.03 electron. A positive imbalance makes Vzz more positive, but uneven p orbitals, which aren't counted, often outweigh it.", "The gradient at Pd1, Pd2, Pd3, Pd4 and Pd5 is what is left of large parts that cancel. In our repeats of gradients over 0.3 × 10²¹ V/m² that passed our other checks, our DFT code's and VASP's sizes differed by over a quarter at 3 of 36 sites of Pd.", "The gradient at Au1 and Au2 is less sure than the known error says. Those of linear gold(I) were 11 to 38% too small, and those of square-planar gold(III) up to 1.9 mm/s off, most of all where the measured one is near zero.", "At Pd1, Pd2, Pd3, Pd4, Pd5 and Ge, a coarser mesh of k-points may change the gradient by up to a quarter, or by 0.04 × 10²¹ V/m² where it is small.", "Where the asymmetry is near 1, Vzz's sign and axis say little.", "The remaining notes are on the crystal's structure and ground state.", "The magnetic order is undecided, since a rougher run with opposed spins, which are slight within the atomic spheres, ended near or below parallel spins and wasn't followed up. DFT often gives a metal weak moments that the real one lacks, so this one's may not be real."]}, "run_times": {"this_property": ["Our DFT code, r²SCAN single point with electric field gradients (16 atoms, 726 k-points, spin-polarised): 76 s on 16 vCPUs (Intel Xeon).", "Our DFT code, r²SCAN single point with electric field gradients on a coarser k-mesh as a check (16 atoms, 392 k-points, spin-polarised): 3.6 min on 4 vCPUs (Intel Xeon).", "Our DFT code, r²SCAN single point (16 atoms, 864 k-points, spin-polarised): 2.0 min on 16 vCPUs (AMD EPYC).", "Together these used 67 vCPU-minutes."]}}